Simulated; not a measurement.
{"formula": "Ag3VO4", "space_group": "C2/c", "property": "relaxed structure and ground state", "method": {"name": "r²SCAN+rVV10", "program": "dft", "in_general": "The crystal is relaxed with density functional theory in a plane-wave PAW code, using r²SCAN+rVV10, with spin. That is r²SCAN, a meta-GGA functional, with the nonlocal rVV10 term for dispersion forces. DFT starts from a learned potential's guess (PET-MAD or PET-OMat) where that lies near the starting structure, and from the starting structure too where the guess goes far. A few collinear magnetic orders are tried wherever a moment survives, and the relaxation keeps the starting symmetry unless such an order lowers it. All this is at 0 K, for perfectly ordered crystals, without zero-point energy, spin–orbit coupling or a Hubbard U."}, "values": {"volume_Å3_per_atom": 14.08, "density_g_per_cm3": 6.46, "formation_energy_eV_per_atom": -1.275, "cohesive_energy_eV_per_atom": 4.5, "band_gap_eV": 1.08, "least_direct_gap_eV": 1.43, "magnetic_order": "none"}, "structure": {"cell": {"a": 9.834, "b": 4.973, "c": 10.18, "beta": 115.15}, "sites": [["Ag", "4a", 0, 0, 0], ["Ag", "8f", 0.2373, 0.451, 0.0934], ["V", "4e", 0, 0.5369, 0.25], ["O", "8f", 0.0936, 0.3329, 0.3974], ["O", "8f", 0.1233, 0.2632, 0.7121]], "relaxed_in": "r²SCAN+rVV10", "starting_structure": "a measured one from the Crystallography Open Database", "before_relaxation": {"space_group": "C2/c", "cell": {"a": 10.177, "b": 4.979, "c": 10.215, "beta": 115.69}, "sites": [["Ag", "4a", 0, 0, 0], ["Ag", "8f", 0.2398, 0.4592, 0.0977], ["V", "4e", 0, 0.5362, 0.25], ["O", "8f", 0.0936, 0.3343, 0.3973], ["O", "8f", 0.1185, 0.2639, 0.7107]]}}, "measured": ["Measured at 100 K: a = 10.177 Å, b = 4.979 Å, c = 10.215 Å and β = 115.69° (Cloet et al., Chemistry of Materials, 2012; COD 4001677). The relaxed volume is 3.4% smaller. In the measured cell, the relaxed fractional coordinates put every atom within 0.06 Å of its measured place."], "notes_on_the_results": {"notes": ["Relaxed Ag₃VO₄: space group C2/c, 16 atoms in the primitive cell, 14.08 Å³ per atom, 6.46 g/cm³", "Neighbours: Ag1 has 4 O (2 at 2.34 and 2 at 2.37 Å) and 4 Ag (2 at 3.08 and 2 at 3.12 Å) [AgO₄ square, angles 83 to 97°]. Ag2 has 4 O at 2.15 to 2.50 Å and 3 Ag (1 at 2.84, 1 at 3.08 and 1 at 3.12 Å) [AgO₄, with angles of 80 to 179°]. V has 4 O (2 at 1.72 and 2 at 1.73 Å) [VO₄ tetrahedron]. O1 has 1 V at 1.72 Å and 3 Ag (1 at 2.18, 1 at 2.34 and 1 at 2.50 Å). O2 has 1 V at 1.73 Å and 3 Ag (1 at 2.15, 1 at 2.37 and 1 at 2.43 Å). The shortest Ag–V distance is 3.16 Å.", "Formation energy: −1.275 eV per atom, from fcc Ag (space group Fm-3m), bcc V (space group Im-3m) and O₂ molecules.", "Magnetism: no moments. No lower state came from starting with parallel or opposed spins.", "Band gap (r²SCAN+rVV10): 1.08 eV, indirect, from a point near k = (0, 0.6, 0) to a point near k = (0, 0.13, 0). The least direct gap is 1.43 eV, at a point near k = (0, 0.31, 0). Here k is in the reciprocal axes of the conventional cell."]}, "run_times": {"this_calculation": ["r²SCAN+rVV10 single point, 3 runs (16 atoms): from 9 s (30 k-points, spin-polarised, light settings) to 15 s (50 k-points, spin-polarised) on 16 vCPUs (Intel Xeon), summing to 34 s.", "r²SCAN+rVV10 single point (16 atoms, 30 k-points, light settings): 9 s on 4 vCPUs (Intel Xeon).", "r²SCAN+rVV10 relaxation, 2 runs (16 atoms, 50 k-points): 7 s (2 steps) and 10 s (8 steps) on 16 vCPUs (Intel Xeon).", "r²SCAN+rVV10 single point with band energies, 2 runs (16 atoms, 50 k-points): 9 s (bands at 27 k-points) and 11 s (bands at 98 k-points) on 16 vCPUs (Intel Xeon).", "r²SCAN+rVV10 single point with band energies (16 atoms, 50 k-points, bands at 15 k-points): 27 s on 4 vCPUs (Intel Xeon).", "Together these used 21 vCPU-minutes."]}}